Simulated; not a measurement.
{"formula": "TbB2", "space_group": "P6/mmm", "property": "relaxed structure and ground state", "method": {"name": "PBEsol", "program": "VASP 6.6.1", "in_general": "The crystal is relaxed with density functional theory in VASP, a plane-wave PAW code, using PBEsol, a GGA functional, with spin. DFT starts from a learned potential's guess (PET-MAD or PET-OMat) where that lies near the starting structure, and from the starting structure too where the guess goes far. A few collinear magnetic orders are tried wherever a moment survives, and the relaxation keeps the starting symmetry unless such an order lowers it. All this is at 0 K, for perfectly ordered crystals, without zero-point energy, spin–orbit coupling, a Hubbard U or long-range dispersion forces. VASP gives the energies, forces and stresses, and our own optimiser moves the atoms and the cell, with the stress corrected for the finite cutoff.", "caveats": ["Holding 4f in the core can leave false steps in formation energy against La and Lu, which keep it in the valence. We haven't measured them in PBEsol. A frozen 4f shell overstates the lanthanides' contraction. In our r²SCAN tests against measured cells, insulators' volumes were typically 2% too large with Pr or Nd and 1 to 2% too small with Dy to Tm, against 0.5% too large with Y, La or Lu.", "Our PAW files hold the 4f electrons of Tb in the core, as those of a trivalent ion, so its 4f moments and levels are left out unless a method treats that shell by name."]}, "notes": ["Tb is calculated as trivalent, with its 4f electrons held in the core, so their moment and levels are left out.", "Holding 4f in the core can leave false steps in formation energy against La and Lu, which keep it in the valence. We haven't measured them in PBEsol. A frozen 4f shell overstates the lanthanides' contraction. In our r²SCAN tests against measured cells, insulators' volumes were typically 2% too large with Pr or Nd and 1 to 2% too small with Dy to Tm, against 0.5% too large with Y, La or Lu."], "values": {"volume_Å3_per_atom": 11.96, "density_g_per_cm3": 8.35, "formation_energy_eV_per_atom": -0.589, "band_gap_eV": 0.0, "magnetic_order_without_4f_moments": "none"}, "structure": {"cell": {"a": 3.274, "c": 3.866}, "sites": [["Tb", "1a", 0, 0, 0], ["B", "2d", "1/3", "2/3", 0.5]], "relaxed_in": "PBEsol", "starting_structure": "a measured one from the Crystallography Open Database", "before_relaxation": {"space_group": "P6/mmm", "cell": {"a": 3.296, "c": 3.889}, "sites": [["Tb", "1a", 0, 0, 0], ["B", "2d", "1/3", "2/3", 0.5]]}}, "measured": ["Measured at an unlisted temperature: a = 3.296 Å and c = 3.889 Å (High Temperatures-High Pressures 22, 453, 1990; COD 1510844). The relaxed volume is 1.9% smaller."], "notes_on_the_results": {"notes": ["Relaxed TbB₂: space group P6/mmm, 3 atoms in the primitive cell, 11.96 Å³ per atom, 8.35 g/cm³", "Neighbours: Tb has 12 B at 2.70 Å and 6 Tb at 3.27 Å. B has 3 B at 1.89 Å and 6 Tb at 2.70 Å.", "Formation energy: −0.589 eV per atom, from hcp Tb (space group P6_3/mmc) and α-rhombohedral B (space group R-3m).", "Magnetism: no moments. No lower state came from starting with parallel spins. Tb's 4f moment is left out, since its 4f electrons are held in the core.", "Band gap (PBEsol): none, so it is a metal. The density of states at the Fermi level, averaged over about 0.1 eV, is 0.43 per eV per atom."]}, "run_times": {"this_calculation": ["VASP, PBEsol single point, 3 runs (3 atoms, light settings): from 5 s (800 k-points) to 6 s (800 k-points, spin-polarised) on 16 vCPUs, summing to 17 s.", "The learned potential PET-OMat, finite-difference Hessian to precondition DFT's relaxation, 2 runs (3 atoms): 11 to 12 s each on 4 vCPUs (AMD EPYC).", "VASP, PBEsol relaxation, 2 runs (3 atoms, 3 steps): 13 s (648 k-points) and 23 s (3,584 k-points) on 16 vCPUs.", "VASP, PBEsol single point with band energies (3 atoms, 1,440 k-points, bands at 248 k-points): 12 s on 16 vCPUs (AMD EPYC).", "Together these used 19 vCPU-minutes."]}}